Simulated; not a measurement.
{"formula": "SrPtGa2", "space_group": "Cmcm", "property": "optical response and colour of a metal", "method": {"name": "r²SCAN", "program": "dft", "known_error": "In our tests on 21 metals, its reflectance near 633 nm missed the measured one by 4 percentage points in the median, but by 19 to 28 in copper, TiN and AuAl₂, and in an earlier test by 38 in VN."}, "notes": ["The spectrum is that of independent particles, without local fields or spin–orbit coupling. The free electrons' damping isn't calculated, but taken as 0.1 eV. The transitions between bands are smeared by 0.1 eV, and their lifetimes, which would smooth peaks and dips, are left out.", "A reflectance is a flat surface's at normal incidence, and the colour is that of its mirror reflection in daylight. They and ε are means over polarisations. The film is free-standing and has that mean ε, and the sunlight is AM1.5G. The sphere is far smaller than the wavelength, and a value for a range is a mean over photon energy. The dip is the lowest clear local minimum from 390 to 750 nm, and its place is only rough.", "The lowest plasmon is taken as the first energy at which ε₁ rises through zero with an ε₂ under 2, or under 5 if that zero is sharp. The strongest peak of energy loss can lie far higher. Over 8 eV ε₁ often grazes zero, so the plasmon can be many eV wide, and another zero could have counted. Its energy hasn't been tested against measurement."], "structure": {"cell": {"a": 4.454, "b": 17.913, "c": 4.38}, "sites": [["Sr", "4c", 0, 0.1078, 0.25], ["Pt", "4c", 0, 0.3224, 0.25], ["Ga", "4c", 0, 0.4624, 0.25], ["Ga", "4c", 0, 0.751, 0.25]], "relaxed_in": "r²SCAN", "starting_structure": "a guess, made by putting other elements into another crystal's structure, and relaxing or resizing it with learned potentials"}, "values": {"unscreened_plasma_energy_of_free_electrons_eV": 4.63, "least_unscreened_plasma_energy_over_polarisations_eV": 3.09, "polarisation_of_plasmon_and_onset": "along c", "lowest_plasmon_eV": 12.23, "interband_onset_eV": null, "reflectance_percent": {"450 nm": 64, "550 nm": 60, "633 nm": 56, "650 nm": 57}, "permittivity_at_633_nm": {"ε1": -7.2, "ε2": 17}, "dip_in_reflectance": {"wavelength_nm": 620, "reflectance_percent": 56}, "interband_ε2": {"0.5 eV": 40, "0.75 eV": 31, "1 eV": 32, "1.25 eV": 28, "1.5 eV": 22, "2 eV": 16, "3 eV": 5.9, "5 eV": 5.2}, "plasmonic_quality_−ε1/ε2_at_633_nm": 0.44, "colour_CIELAB": {"L*": 82, "a*": -3, "b*": -2, "C*": 4}, "sunlight_absorbed_by_an_opaque_piece_percent": 37, "daylight_through_a_10_nm_film_percent": 27, "width_of_hyperbolic_range_eV": 0.0, "absorption_of_a_small_sphere_in_water_um2_per_um3": {"400 to 700 nm": 24, "700 to 1350 nm": 6.3}, "mean_interband_ε2_from_800_to_2500_nm": 30}, "ground_state": {"method": "r²SCAN", "program": "dft", "energy_above_hull_meV_per_atom": 0, "magnetic_order": "none"}, "notes_on_the_results": {"notes": ["The free electrons' plasma energy is 4.63 eV (5.2 along a, 3.1 along b and 5.3 along c). The plasmon is given for light polarised along c, where the crystal conducts best. That polarisation's ε₁ first rises through zero at 2.00 eV, but with an ε₂ of 12 that is too damped to count as a plasmon. The lowest zero that is sharp, or has little loss, is the plasmon at 12.23 eV.", "For light polarised along c, the ε₂ of the transitions between bands is already over 1 at 0.3 eV, the lowest energy that is looked at, so no onset is given. A clear window, in which it stays under 1 just above the plasmon, is looked for only where the plasmon lies under 5 eV.", "At 633 nm, by axis, ε is −0.03 + 13i along a, −20 + 25i along b and −1.4 + 12i along c. Depending on the polarisation, it reflects 47% along a, 74% along b and 48% along c, a contrast of 27 points.", "The absorption of a small sphere of it in water has no strong, clear peak between 0.5 and 5 eV, but rises to 72 μm² per μm³ by 5 eV. The sphere's plasmon needs ε₁ near −3.5 and a small ε₂.", "From 3.91 eV to 7.41 eV, ε₁ is negative for one polarisation and positive for another, and that is the widest of several such stretches. But to count as hyperbolic it has to be larger in size than ε₂ in both, and no such range is 0.05 eV wide. Within that stretch it comes nearest at 5.62 eV, where ε is 1.5 + 4.1i along a, −1.5 + 4.2i along b and −0.99 + 3.7i along c."]}, "run_times": {"this_property": ["r²SCAN single point with independent-particle optics (8 atoms, 360 k-points, 70 empty bands, k·p interpolation between the k-points): 20 min on 4 vCPUs (AMD EPYC)."]}}